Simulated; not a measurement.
{"formula": "ZnBe3Se4", "space_group": "P-43m", "property": "infrared spectrum", "method": {"name": "r²SCAN, from the harmonic vibrations at Γ and the Born charges", "program": "dft", "known_error": "In our tests of r²SCAN on 200 measured infrared and Raman lines of 41 crystals, half of the frequencies were within 1.6% and nine in ten within 7%, soft ones worst, but no intensity was compared with a measurement."}, "notes": ["By symmetry, the optical modes are A1 + E, seen in Raman spectra alone; 4T2, seen in both Raman and infrared spectra; and 2T1, seen in neither.", "Only a few kinds of bond are examined in naming a mode's motion, so it may also stretch others.", "The lines are at their harmonic, transverse frequencies. Stability away from Γ wasn't calculated. Intensities are areas, averaged over directions and for a mole of the formula as it's written. A relative one has the largest as 100, and is null where symmetry forbids the line. Only the main shares of the kinetic energy are given.", "The remaining notes are on the crystal's structure and ground state.", "The gap in r²SCAN is typically 20 to 30% too narrow, by our tests."], "structure": {"cell": {"a": 5.293}, "sites": [["Zn", "1a", 0, 0, 0], ["Be", "3c", 0, 0.5, 0.5], ["Se", "4e", 0.2618, 0.2618, 0.2618]], "relaxed_in": "r²SCAN", "starting_structure": "a calculated one, made by putting other elements into a structure from the Materials Project or the Crystallography Open Database and relaxing it with the learned potential PET-OMat"}, "values": {"infrared_active_lines": 4, "strongest_line_cm-1": 451, "its_intensity_km_per_mol": 2925, "total_intensity_km_per_mol": 3475, "highest_polar_longitudinal_frequency_cm-1": 564, "lines": [{"frequency_cm-1": 107, "symmetry": "T2", "relative_intensity": 0, "raman_active": true, "kinetic_energy": "Se 59%, Zn 37%"}, {"frequency_cm-1": 140, "symmetry": "T1", "relative_intensity": null, "raman_active": false, "kinetic_energy": "Se 93%"}, {"frequency_cm-1": 207, "symmetry": "E", "relative_intensity": null, "raman_active": true, "kinetic_energy": "Se 100%"}, {"frequency_cm-1": 230, "symmetry": "A1", "relative_intensity": null, "raman_active": true, "kinetic_energy": "Se 100%"}, {"frequency_cm-1": 240, "symmetry": "T2", "relative_intensity": 6, "raman_active": true, "kinetic_energy": "Se 53%, Zn 47%", "motion": "stretches Zn–Se"}, {"frequency_cm-1": 404, "symmetry": "T1", "relative_intensity": null, "raman_active": false, "kinetic_energy": "Be 93%", "motion": "stretches Be–Se"}, {"frequency_cm-1": 451, "symmetry": "T2", "relative_intensity": 100, "raman_active": true, "kinetic_energy": "Be 91%", "motion": "stretches Be–Se"}, {"frequency_cm-1": 552, "symmetry": "T2", "relative_intensity": 12, "raman_active": true, "kinetic_energy": "Be 99%", "motion": "stretches Be–Se"}]}, "ground_state": {"method": "r²SCAN", "program": "dft", "energy_above_hull_meV_per_atom": 25, "magnetic_order": "none"}, "notes_on_the_results": {"notes": ["The Born charges, as means over directions and each element's atoms, are 1.88 for Zn, 1.71 for Be and −1.75 for Se. A flat surface's strongest phonon polariton, at which the permittivity is −1, lies at 499 cm⁻¹."]}, "run_times": {"this_property": ["r²SCAN DFPT Γ-point phonons, permittivity and Born charges with their ground state (8 atoms, 54 k-points, further k-points of its own for the field's response): 44 s on 4 vCPUs (AMD EPYC)."]}}